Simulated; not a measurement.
{"formula": "Ba3SrTi4O12", "space_group": "I4mm", "property": "Bader charges", "method": {"name": "r²SCAN, with Bader's analysis of the density", "program": "our DFT code", "known_error": "In our tests on over 100 crystals, our DFT code's and VASP's mean charges of an element differed by 0.01 e in the median, and by about 0.3 e at most, in perchlorates, where our DFT code's match a calculation with all the electrons."}, "notes": ["A Bader charge is not an oxidation state: in a salt it's usually smaller, and in an alloy it also counts how the atoms share the space.", "Our own script averages the atoms' charges, and gives any maximum of the density on a bond between two like atoms of a non-metal or metalloid to those atoms.", "The remaining notes are on the crystal's structure and ground state.", "The gap in r²SCAN is typically 20 to 30% too narrow, by our tests."], "values": {"mean_charges_e": {"Ba": 1.57, "Sr": 1.64, "Ti": 2.31, "O": -1.3}, "mean_basin_volumes_Å3": {"Ba": 20.3, "Sr": 16.0, "Ti": 7.0, "O": 12.5}}, "structure": {"cell": {"a": 7.912, "c": 8.123}, "sites": [["Ba", "2a", 0, 0, 0], ["Ba", "4b", 0, 0.5, 0.0006], ["Sr", "2a", 0, 0, 0.5089], ["Ti", "8c", 0.2492, 0.2492, 0.2591], ["O", "8c", 0.2466, 0.2466, 0.4848], ["O", "8d", 0.2476, 0, 0.7399], ["O", "8d", 0.2492, 0, 0.2408]], "relaxed_in": "r²SCAN", "starting_structure": "an ordered model of a disordered alloy, made by putting other elements into a structure from the Materials Project or the Crystallography Open Database and relaxing it with the learned potential PET-OMat"}, "ground_state": {"method": "r²SCAN", "program": "our DFT code", "energy_above_hull_meV_per_atom": 6, "magnetic_order": "none"}, "run_times": {"this_property": ["Our DFT code, r²SCAN single point with Bader charges (20 atoms, 192 k-points): 34 s on 4 vCPUs (AMD EPYC)."]}}